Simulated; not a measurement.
{"formula": "TeO2", "space_group": "P2_12_12_1", "property": "doping limits", "method": {"name": "r²SCAN supercells of the charged native defects, at one k-point, corrected for their size, and set against HSE06's band edges", "program": "VASP 6.6.1, with our DFT code for the band edges and the permittivity, and pydefect 0.10.1 for the correction", "known_error": "Where two crystals' limits differed by 0.75 eV or more, the one with the lower value had reached the higher measured carrier density in 26 of 26 p-type pairs, mostly against three oxides, and 36 of 47 n-type ones, and in wide gaps the limits can be too hopeful by 0.7 eV or more."}, "notes": ["The limits are from vacancies of Te and O; interstitial Te and O; the antisites O on Te and Te on O. Net charges are in brackets, with any spin. With its electrons paired, each is taken at its usual charges, or, if it has none, at growing charges of both signs, up to one that is too great for it, and beyond 4 only as far as its ions' full charges lead. Unpaired electrons are tried where one of those states has a level for them. A listed state needn't be the defect's stable one anywhere in the gap, and at a high charge may include carriers that the host traps beside it. The supercell has 48 atoms, and its images lie 9.8 Å apart. There, at one mean-value k-point, away from Γ, VASP relaxed 56 defect structures with PBEsol, and then, with r²SCAN, each defect's best at each charge that it held. A relaxation stops, often at its first step in the second functional, once it is predicted to gain under 4 meV more in the first or 8 meV in the second, and that gain is counted. One that runs out of steps may have up to 50 meV left. The size correction (after Kumagai and Oba) uses a static permittivity of 11 to 22 by axis.", "A limit is the Fermi level at which the first of these native defects costs nothing, and says nothing of whether a dopant dissolves or is shallow.", "The remaining notes are on the crystal's structure and ground state.", "The gap in r²SCAN is typically 20 to 30% too narrow, by our tests.", "With spin–orbit coupling a gap in r²SCAN is usually too narrow, so it needn't be nearer the real one than the gap without."], "values": {"host_band_gap_eV": 4.25, "p_type_limit_above_valence_band_eV": null, "n_type_limit_below_conduction_band_eV": null, "growth_for_these_limits": "the best for each doping"}, "structure": {"cell": {"a": 4.433, "b": 4.882, "c": 8.785}, "sites": [["Te", "4a", 0.1184, 0.0321, 0.3975], ["O", "4a", 0.1712, 0.2464, 0.2246], ["O", "4a", 0.2252, 0.3572, 0.5397]], "relaxed_in": "r²SCAN", "starting_structure": "a measured one from the Crystallography Open Database"}, "ground_state": {"method": "r²SCAN", "program": "our DFT code", "energy_above_hull_meV_per_atom": 0, "magnetic_order": "none"}, "notes_on_the_results": {"notes": ["Aligned by the mean electrostatic potential, HSE06's valence-band top lies 0.50 eV below r²SCAN's, and its conduction-band bottom 0.28 eV above r²SCAN's, whose gap is 3.46 eV with the supercell's settings. These values leave out spin–orbit coupling, which narrows the ground state's gap by 0.13 eV. HSE06 can make a gap this wide too narrow, and both limits too hopeful. In our tests the limits were up to 0.7 eV too hopeful in main-group oxides and nitrides, and the gaps fell shortest in salts, while those of titanates and a tantalate were about right. The chemical potentials are bounded by the crystal's competing phases, calculated in our DFT code with r²SCAN at 0 K, and by O₂ at 1000 K and 1 bar, with free energies from CODATA and the NIST-JANAF tables. Any lower form of its own formula is ignored.", "p-type limit: not settled, since the whole cell rearranged around Te on O (6+) and Te on O (5+), which might pin first. The structures that did settle put it at 1.11 eV or more, counted from the valence-band top into the gap. With the Fermi level at that value, the O vacancy (2+) costs nothing. This is with chemical potentials, counted from the elements at 0 K, of −0.97 eV for Te and −1.10 eV for O, in equilibrium with O₂ gas at 1000 K and 1 bar.", "In that growth, with the Fermi level at the valence-band top, the formation energies, in the order in which the donors would pin it, are −2.22 eV for the O vacancy (2+), −3.70 eV for interstitial Te (4+), −3.16 eV for Te on O (4+), −3.70 eV for interstitial Te (5+, spin 1/2), −4.29 eV for interstitial Te (6+), −1.73 eV for interstitial Te (3+, spin 1/2), −1.19 eV for Te on O (3+, spin 1/2), −0.12 eV for the O vacancy (+, spin 1/2), 0.08 eV for Te on O (2+) and 2.12 eV for Te on O (+, spin 1/2). Around the O vacancy (2+), one Te atom nearby moves 1.0 Å away from the site, and then has 3 O at 1.82 to 2.12 Å.", "n-type limit: not settled, since the whole cell rearranged around O on Te (6−), which might pin first. The structures that did settle put it at 1.18 eV or more, counted from the conduction-band bottom into the gap. With the Fermi level at that value, interstitial O (2−) costs nothing. This is with chemical potentials, counted from the elements at 0 K, of 0.00 eV for Te and −1.59 eV for O, in equilibrium with elemental Te.", "In that growth, with the Fermi level at the conduction-band bottom, the formation energies, in the order in which the acceptors would pin it, are −2.35 eV for interstitial O (2−), −4.55 eV for the Te vacancy (4−), −4.08 eV for O on Te (5−, spin 1/2), −1.57 eV for the Te vacancy (3−, spin 1/2), −1.47 eV for O on Te (4−), −0.67 eV for Te on O (4−), 0.12 eV for O on Te (3−, spin 1/2), 0.12 eV for Te on O (3−, spin 1/2), 0.37 eV for Te on O (2−), 0.85 eV for interstitial O (−, spin 1/2), 2.71 eV for O on Te (2−), 1.47 eV for Te on O (−, spin 1/2) and 5.27 eV for O on Te (−, spin 1/2). Interstitial O (2−) has 2 Te at 1.93 to 2.10 Å, and one O atom has moved 1.1 Å away from it.", "O on Te (2+) and O on Te (+) are left out, since each doesn't hold that charge here, and takes electrons from the valence band or from distant atoms. Whether a defect holds a charge was tested only in PBEsol or r²SCAN, so a state that is left out might be held with the Fermi level between r²SCAN's band edge and HSE06's."]}, "run_times": {"this_property": ["Our DFT code, r²SCAN single point (12 atoms, 48 k-points): 8 s on 4 vCPUs (AMD EPYC).", "Our DFT code, HSE06 single point with band energies (12 atoms, 32 k-points, bands at 4 k-points): 43 s on 16 vCPUs (AMD EPYC).", "Our DFT code, r²SCAN single point with band energies (12 atoms, 108 k-points, bands at 4 k-points): 9 s on 4 vCPUs (AMD EPYC).", "Our DFT code, r²SCAN DFPT Γ-point phonons, permittivity and Born charges with their ground state (12 atoms, 48 k-points, further k-points of its own for the field's response): 21 s on 16 vCPUs (AMD EPYC).", "pydefect, finite-size charge corrections, 80 runs: 2 to 3 s each on 4 vCPUs, summing to 2.8 min.", "Our DFT code, r²SCAN DFPT permittivity and Born charges with their ground state (12 atoms, 48 k-points, further k-points of its own for the field's response): 16 s on 16 vCPUs (AMD EPYC).", "Our DFT code, RPA@r²SCAN dielectric matrix at one q-point with its ground state (12 atoms, 4 k-points, 793 empty bands, 150 eV screening cutoff): 25 s on 16 vCPUs (AMD EPYC).", "Our DFT code, DD-RSH-CAM single point (12 atoms, 32 k-points): 30 s on 16 vCPUs (AMD EPYC).", "Our DFT code, DD-RSH-CAM's screened stand-in single point with band energies (12 atoms, 32 k-points, bands at 4 k-points): 52 s on 16 vCPUs (AMD EPYC).", "Its runs, timed or not, include those on the perfect crystal, and any on an element, but not those behind its hull of competing phases."]}}